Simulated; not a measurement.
{"formula": "VW2Ru9", "space_group": "P4/mmm", "property": "Bader charges", "method": {"name": "r²SCAN, with Bader's analysis of the density", "program": "our DFT code", "known_error": "In our tests on over 100 crystals, our DFT code's and VASP's mean charges of an element differed by 0.01 e in the median, and by about 0.3 e at most, in perchlorates, where our DFT code's match a calculation with all the electrons."}, "notes": ["Sites are numbered by element in the order of the structure's list, and are given only where an element's atoms differ by 0.05 e or more.", "A Bader charge is not an oxidation state: in a salt it's usually smaller, and in an alloy it also counts how the atoms share the space.", "Our own script averages the atoms' charges, and gives any maximum of the density on a bond between two like atoms of a non-metal or metalloid to those atoms.", "Electrons between the atoms, as in an electride, count as an atom's unless the density has a maximum there.", "The values leave out spin–orbit coupling."], "structure": {"cell": {"a": 3.817, "c": 11.426}, "sites": [["V", "1a", 0, 0, 0], ["W", "2g", 0, 0, 0.3306], ["Ru", "1c", 0.5, 0.5, 0], ["Ru", "2e", 0, 0.5, 0.5], ["Ru", "2h", 0.5, 0.5, 0.332], ["Ru", "4i", 0, 0.5, 0.1635]], "relaxed_in": "r²SCAN", "starting_structure": "a calculated one from the Alexandria database"}, "values": {"mean_charges_e": {"V": 1.18, "W": 0.93, "Ru": -0.34}, "charges_of_unlike_sites_e": {"Ru1": -0.39, "Ru2": -0.3, "Ru3": -0.31, "Ru4": -0.36}, "mean_basin_volumes_Å3": {"V": 9.2, "W": 13.1, "Ru": 14.6}}, "ground_state": {"method": "r²SCAN", "program": "our DFT code", "energy_above_hull_meV_per_atom": 66, "magnetic_order": "none"}, "run_times": {"this_property": ["Our DFT code, r²SCAN single point with Bader charges (12 atoms, 486 k-points): 58 s on 4 vCPUs (Intel Xeon)."]}}